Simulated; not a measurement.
{"formula": "Sr2YPt4Zn3", "space_group": "P-4m2", "property": "orbital make-up of the electronic states", "method": {"name": "r²SCAN, with Löwdin's projections of the states", "program": "our DFT code", "known_error": "In our tests on 61 crystals, our DFT code and VASP agreed within 0.05 eV on a centre and 1 point on a share nine times in ten, but another choice of orbitals often changes a share by 10 to 60% of itself, and typically moves a centre by 0.1 eV, or by 0.3 for an early metal's d and 0.7 for a metal's p."}, "notes": ["Our DFT code projects the states on free atoms' orbitals, made orthogonal by Löwdin's method, and our own script averages over energy, so counts and shares are approximate.", "A shell's centre is the mean energy of the middle 80% of its filled states, over all its element's atoms, and its marks are the means around their 10% and 90% points. Its count includes its share of the bonds, so a formally empty shell has one too.", "In our tests against measurement (in arXiv:1505.05245 and arXiv:2007.11150), r²SCAN put the d states of Zn and Cd 1.6 to 3.2 eV too high.", "Energies are from the Fermi level, and states are counted down to −12 eV, or −17 for Y 4d and Zn 3d. A shell may have gaps between its marks, so its centre is a mean and needn't be a level. Weight in a distant band can pull a mark far out, and the centre too.", "Densities of states are of both spins, and are converged to about 5%, except beside narrow peaks and in dips. Those at the Fermi level are averaged over about 0.1 eV, so beside a steep edge they take in its tail.", "The empty d shell of Sr is projected on for the shares, and not for the counts.", "The d shells of Sr and Y are wide enough to take in part of the neighbours' states, so their weight in the filled states and at the Fermi level can be too high.", "These states are calculated without spin–orbit coupling, which would split Pt 5d."], "caution": "Some of these results are doubtful; see the notes after them.", "structure": {"cell": {"a": 4.293, "c": 11.398}, "sites": [["Sr", "2g", 0, 0.5, 0.2771], ["Y", "1a", 0, 0, 0], ["Pt", "1c", 0.5, 0.5, 0.5], ["Pt", "1d", 0, 0, 0.5], ["Pt", "2g", 0, 0.5, 0.8461], ["Zn", "1b", 0.5, 0.5, 0], ["Zn", "2g", 0, 0.5, 0.6208]], "relaxed_in": "r²SCAN", "starting_structure": "a calculated one from the Alexandria database"}, "values": {"filled_shells": {"Y 4d": {"electrons_per_atom": 2.3, "centre_eV": -2.8, "lower_mark_eV": -5.1, "upper_mark_eV": -0.3}, "Pt 5d": {"electrons_per_atom": 9.3, "centre_eV": -3.17, "lower_mark_eV": -4.7, "upper_mark_eV": -2.0}, "Zn 3d": {"electrons_per_atom": 10.0, "centre_eV": -7.26, "lower_mark_eV": -7.4, "upper_mark_eV": -6.8}}, "states_at_the_fermi_level_per_eV_per_atom": 0.48, "mean_states_per_eV_per_atom_in_ranges_from_the_fermi_level": {"−1.5 to 0 eV": 0.33, "−0.3 to 0 eV": 0.44, "0 to 0.3 eV": 0.47, "0 to 1.5 eV": 0.51}, "shares_at_the_fermi_level_percent": {"Y 4d": 21, "Sr 4d": 18, "Pt 5d": 14, "Zn 3d": 1, "the rest": 47}, "states_at_the_fermi_level_per_eV_per_atom_of_its_element": {"Sr 4d": 0.43, "Y 4d": 1.0, "Pt 5d": 0.17, "Zn 3d": 0.009}}, "ground_state": {"method": "r²SCAN", "program": "our DFT code", "energy_above_hull_meV_per_atom": 74, "magnetic_order": "none"}, "notes_on_the_results": {"notes": ["Within 1.5 eV of the Fermi level the density of states, per eV and atom and averaged over about 0.1 eV, is highest (0.71) at the upper end of that range. Within 1.5 eV of the Fermi level it is lowest (0.22) at −0.65 eV.", "The rest of the states lies in shells that aren't named, such as most elements' outer s, or in no orbital, as between the atoms. At the Fermi level it is so large that the named shells are a poor description. Most metals' empty p shells aren't projected on, so their neighbours' counts and shares take in part of that weight."]}, "run_times": {"this_property": ["Our DFT code, r²SCAN single point with density of states, 2 runs (10 atoms, 192 k-points, 1,350-point k-mesh for the density of states): 29 to 32 s each on 16 vCPUs (AMD EPYC).", "Of these, the runs added for the analysis of the shells (methods run: r²SCAN) used 7.7 vCPU-minutes.", "Of these, the runs added for the analysis of the Fermi level (methods run: r²SCAN) used 8.5 vCPU-minutes.", "A calculation may also rest on runs that weren't added for it."]}}